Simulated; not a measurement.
{"formula": "AgMnO3", "space_group": "P-1", "property": "magnetic ground state among collinear orders", "method": {"name": "r²SCAN+U (U = 1.7 eV on Mn)", "program": "dft", "known_error": "On oxides and halides with a U in our tests, it told rightly whether a magnet has a net moment or is an antiferromagnet in 158 of 184, missed measured ordered moments by 0.3 μB on average, and gave an order to 10 of 11 that really have none. Its competing phases and elements may have used any of our builds. Put on one zero, their energies agreed within 0.13 meV per atom in nine of ten, but about one magnetic run in fifty ended in another state."}, "notes": ["The moments are spins alone, and a site's is that within a sphere whose radius is about 0.4 of its atom's shortest bond.", "A label such as O2 counts that element's sites, in the structure's order.", "The polarisation is averaged over about 0.1 eV."], "caution": "Some of these results are doubtful; see the notes after them.", "structure": {"cell": {"a": 4.948, "b": 5.055, "c": 5.566, "alpha": 68.43, "beta": 87.64, "gamma": 61.58}, "sites": [["Ag", "2i", 0.1511, 0.2227, 0.4394], ["Mn", "2i", 0.3398, 0.8199, 0.0158], ["O", "2i", 0.0392, 0.0099, 0.215], ["O", "2i", 0.3207, 0.2258, 0.8038], ["O", "2i", 0.4287, 0.3858, 0.2054]], "relaxed_in": "r²SCAN+U (U = 1.7 eV on Mn)", "starting_structure": "a calculated one from the Open Quantum Materials Database"}, "values": {"magnetic_order": "ferrimagnetic", "kind_of_order_is_decided_in_this_method": true, "net_moment_μB_per_formula_unit": 2.0, "magnetisation_T": 0.42, "site_moments_μB": {"Ag": -0.39, "Mn": 2.58, "O2": -0.15, "O1": -0.23, "O3": -0.19}, "spin_polarisation_at_fermi_level_percent": 75, "whole_band_gap_of_the_insulating_spin_eV": 2.58, "list_of_orders_from_another_structure_or_filling": [{"order": "parallel spins on Mn with Ag opposed", "energy_meV_per_magnetic_atom": 0}, {"order": "spins opposed in none of the Mn–Mn pairs at 2.91 Å and all at 4.94 Å", "energy_meV_per_magnetic_atom": 47}, {"order": "spins opposed in 1/3 of the Mn–Mn pairs at 2.91 Å and none at 4.94 Å (0.3 μB on Ag)", "energy_meV_per_magnetic_atom": 126}, {"order": "spins opposed in 2/3 of the Mn–Mn pairs at 2.91 Å and none at 4.94 Å", "energy_meV_per_magnetic_atom": 127}, {"order": "spins opposed in all of the Mn–Mn pairs at 2.91 Å and none at 4.94 Å (0.3 μB on Ag)", "energy_meV_per_magnetic_atom": 144}]}, "ground_state": {"method": "r²SCAN+U", "program": "dft", "energy_above_hull_meV_per_atom": 45}, "notes_on_the_results": {"notes": ["By their coarse meshes of k-points, the list's energies can be several meV off.", "The runs in the list of orders had another structure, spin state or filling of the orbitals than the ground state, so their energies don't measure the coupling of its spins.", "The crystal's relaxation began in space group R-3 with 10 atoms in the primitive cell, and didn't keep that symmetry.", "The pairs that O bridges at over 140° are Ag–O–Mn at 3.90 Å (144°) and 4.42 Å (146°), all opposed.", "This is the lowest state found from 28 collinear starts. The list's distances and energies, per Mn, are from rougher runs with fewer k-points, on the structure to which parallel spins first relaxed. With the two compared states relaxed and with the full k-points, the best other state of this shape whose large spins aren't parallel (spins opposed in all of the pairs at 2.91 Å and all at 4.94 Å) lies 73 meV per Mn higher. An order that turns over less often, as with two layers up and two down, or unevenly, as with one spin in four, lies closer to parallel spins, at +47 meV per Mn with the full k-points, but isn't counted as the best other state. The list leaves out further states, from +131 up.", "Parallel spins gain 61 meV per Mn on leaving the crystal's symmetry, under which the electrons share a degenerate level's orbitals equally. That comes from filling some of those orbitals rather than others, together with the distortion, and mostly from the filling if the atoms hardly move.", "The electrons with a U may settle in several states, and this is the lowest that a search found in this cell.", "It is a half-metal, with its gap in the minority spin. The polarisation's average reaches an edge of that gap, so the polarisation isn't a half-metal's 100% in the other spin, and the crystal may only be near one.", "The crystal comes out as a metal with its U, which suits insulators: a U favours moments, and an order of charges or orbitals that would open a gap can be missed."]}}